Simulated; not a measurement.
{"formula": "Ti0.625Ir0.375O2", "space_group": "Pbca", "property": "random alloy", "of": {"alloy": "Ti1-xIrxO2", "x": 0.375}, "method": {"name": "r²SCAN on a special quasirandom cell of 48 atoms, at 0 K and without the entropy of mixing", "program": "The DFT code, and icet 4.0 for the arrangement", "known_error": "We have no test on such alloys, and in our tests on eight alloys of two metals, the mixing energy missed the measured or fitted one by 17 meV per atom on average, and by 48 in Cu–Au."}, "notes": ["In our tests on metals, r²SCAN made strong magnets' moments 14% too large on average, and gave moments to many that have no magnetic order, which can also shift a mixing energy.", "Without a U, r²SCAN's gap in a compound with moments on an open d shell can be several times too narrow, or missing.", "Spin–orbit coupling is left out, though it is strong on Ir, and can change or remove the moments, and with them the order and any gap.", "The distances are means over each shared site's 6 nearest atoms.", "The formation energy is relative to ω-Ti (lower in r²SCAN than its usual form), fcc Ir and O₂ molecules.", "The TiO₂ on the hull lies 14 meV per atom below its usual form, which is in space group P4_2/mnm (COD 9001681)."], "values": {"mixing_energy_meV_per_atom": 38.5, "interaction_parameter_eV_per_shared_site": 0.492, "formation_energy_eV_per_atom": -2.32, "net_spin_moment_μB_per_atom": 0.0, "mean_sizes_of_spin_moments_in_atomic_spheres_μB": {"Ir": 0.19}, "density_g_per_cm3": 6.77, "volume_Å3_per_atom": 10.95, "volume_above_vegards_law_percent": 0.1, "mean_nearest_neighbour_distances_Å": {"Ti–O": 1.97, "Ir–O": 1.99}}, "structure": {"cell": {"a": 5.246, "b": 9.146, "c": 5.479}, "sites": [[{"Ti": 0.625, "Ir": 0.375}, "8c", 0.1327, 0.1297, 0.1086], ["O", "8c", 0.0392, 0.7343, 0.1131], ["O", "8c", 0.1864, 0.5111, 0.3518]], "relaxed_in": "r²SCAN", "starting_structure": "one between the relaxed TiO2 and IrO2, both begun in the structure of TiO2, which is a measured one from the Crystallography Open Database"}, "ground_state": {"method": "r²SCAN", "program": "dft", "energy_above_hull_meV_per_atom": 115}, "notes_on_the_results": {"notes": ["The cell has no gap in r²SCAN, so HSE06 wasn't run.", "Among measured and predicted phases the hull is of TiO2 (I4_1/amd) and IrO2 (P4_2/mnm), and lies 77 meV per atom below the end members in this structure, from which the mixing energy is taken.", "The mixing energy takes the end members on the cell's own k-points, and would be 38.5 meV per atom with them on their usual meshes. In our tests on small cells of metals, the k-points left errors of up to 4 meV per atom in the mixing energy.", "The cell's spins were started in the antiferromagnetic order that was found for IrO2. No other start was tried, so a lower state may exist, and a real alloy's spins may be disordered. The mixing energy is taken from each end member's own lowest state, which for TiO2 has no moments.", "The structure is the supercell's average, in TiO2's symmetry, and the atoms lie up to 0.12 Å from its sites. A learned potential took the relaxation's first steps, and DFT finished it."]}, "run_times": {"this_property": ["r²SCAN single point, 2 runs (24 atoms): 13 s (150 k-points) and 14 s (36 k-points, spin-polarised) on 4 vCPUs (AMD EPYC).", "r²SCAN relaxation (24 atoms, 36 k-points, 6 steps): 9 s on 16 vCPUs (AMD EPYC).", "r²SCAN single point with band energies (24 atoms, 36 k-points, bands at 70 k-points): 9 s on 16 vCPUs (AMD EPYC).", "r²SCAN single point with band energies (24 atoms, 36 k-points, bands at 4 k-points): 7 s on 4 vCPUs (AMD EPYC).", "The learned potential PET-MAD, first guess at the structure, which DFT may not use (24 atoms): 14 s on 4 vCPUs (AMD EPYC).", "r²SCAN single point, 8 runs (24 atoms): from 14 s (64 k-points, light settings) to 49 s (64 k-points, spin-polarised, light settings) on 4 vCPUs (AMD EPYC), summing to 4.5 min.", "r²SCAN single point, 32 runs: from 10 s (24 atoms, 64 k-points, spin-polarised, light settings) to 4.4 min (48 atoms, 225 k-points, spin-polarised) on 16 vCPUs (AMD EPYC), summing to 20 min.", "r²SCAN relaxation, 5 runs: from 7 s (24 atoms, 75 k-points, 2 steps) to 6.2 min (48 atoms, 100 k-points, spin-polarised, 7 steps) on 16 vCPUs (AMD EPYC), summing to 8.4 min.", "r²SCAN single point with band energies, 4 runs (spin-polarised): from 90 s (24 atoms, 336 k-points, bands at 167 k-points) to 13 min (48 atoms, 225 k-points, bands at 296 k-points) on 16 vCPUs (AMD EPYC), summing to 28 min.", "The learned potential PET-OMat, relaxations of the shaken end members, with the choice of their supercell (48 atoms): 35 s on 4 vCPUs (AMD EPYC).", "icet and the learned potential PET-OMat, search for a special quasirandom structure, and its relaxation to start DFT from (48 atoms): 43 s on 4 vCPUs (AMD EPYC).", "Together these used 16 vCPU-hours.", "Its runs, timed or not, include those on its pure end members."]}}